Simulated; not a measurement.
{"formula": "NiGa2Se4", "space_group": "P1", "property": "band gap", "method": {"name": "HSE06, without phonons or spin–orbit coupling", "program": "dft", "known_error": "In our tests on 44 magnetic insulators of 3d metals, HSE06 missed the measured gap, mostly an edge of absorption, by 0.7 eV on average, and was usually too wide."}, "notes": ["Whether the gap is direct is judged in the zone of the magnetic cell, which is twice as large as the crystal's primitive cell and folds its bands.", "HSE06 can open a false gap in a magnetic chalcogenide, pnictide or intermetallic compound of V, Cr, Fe, Co or Ni that is really a metal, or make a real gap far too wide: in one of our tests three times the measured one.", "The remaining notes are on the crystal's structure and ground state.", "r²SCAN can choose the wrong magnetic order, or give one to a crystal that really has none."], "caution": "The crystal's structure or ground state is in some doubt; see the notes after the results.", "structure": {"cell": {"a": 5.577, "b": 6.621, "c": 10.332, "alpha": 78.94, "beta": 74.38, "gamma": 65.37}, "sites": [["Ni", "1a", 0, 0, 0], ["Ni", "1a", 0.0367, 0.4561, 0.4827], ["Ga", "1a", 0.492, 0.2332, 0.7416], ["Ga", "1a", 0.5409, 0.7187, 0.2406], ["Ga", "1a", 0.7528, 0.6116, 0.8648], ["Ga", "1a", 0.7778, 0.0903, 0.3691], ["Se", "1a", 0.1267, 0.5584, 0.6706], ["Se", "1a", 0.1609, 0.0415, 0.182], ["Se", "1a", 0.3608, 0.9159, 0.8021], ["Se", "1a", 0.4077, 0.4042, 0.2919], ["Se", "1a", 0.6178, 0.2955, 0.9326], ["Se", "1a", 0.6416, 0.7773, 0.441], ["Se", "1a", 0.8926, 0.155, 0.5627], ["Se", "1a", 0.9158, 0.6606, 0.0479]], "relaxed_in": "r²SCAN", "starting_structure": "a calculated one from the Alexandria database"}, "values": {"band_gap_eV": 1.89, "gap_type": "indirect", "least_direct_gap_eV": 1.97}, "ground_state": {"method": "r²SCAN", "program": "dft", "energy_above_hull_meV_per_atom": 49, "band_gap_eV": 0.79, "magnetic_order": "antiferromagnetic", "kind_of_order_is_decided_in_this_method": false}, "notes_on_the_results": {"notes": ["The remaining notes are on the crystal's structure and ground state.", "The crystal's relaxation began in space group I-4 with 7 atoms in the primitive cell, and didn't keep that symmetry.", "The crystal lies 49 meV per atom above another structure of this formula, one from our own calculations in space group P-3m1.", "The magnetic order is undecided, since the lowest states are too close to rank with confidence.", "The gap depends on the order: in r²SCAN and on the same k-points, another state, with a net moment of 2.0 μB per formula unit, has a gap that is 0.14 eV narrower."]}, "run_times": {"this_property": ["HSE06 single point with band energies (28 atoms, 12 k-points, bands at 11 k-points, spin-polarised): 5.5 min on 32 vCPUs (Intel Xeon)."]}}